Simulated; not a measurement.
{"material": "P4₁32 Nb₃Al₂C(100) on Cmcm CrB(010)", "family": "joints between two conductors", "design": {"substrate": "CrB", "film": "Nb3Al2C", "fit": 1}, "method": "One abrupt interface between two stoichiometric slabs in vacuum, at 0 K, with the film strained to the substrate. Indices are on the axes of each space group's standard setting. Each crystal was relaxed beforehand in r²SCAN+rVV10 in VASP. The learned potential PET-MAD ranked its faces and endings, and with D3 chose the arrangement, and but for magnetic metals and some other magnets set the film's thinning and inner displacements and each slab's far face, which DFT holds as they are. r²SCAN+rVV10 in our DFT code (PAW, 480 eV, dipole correction) relaxed up to 6 Å on each side of the interface, and the same atoms of each slab alone, for up to three pairs of endings. The values are those of the pair with the highest work of separation less the cost of its two cuts, which is the potential's less what the bare slabs gain in DFT.", "check_against_measurements": {"summary": "The works were compared with published values for 30 pairs. The 6 pairs of solid elements, whose values rest on estimated surface energies, were 0.27 J/m² off (root mean square), but the 24 of a metal on a carbide, nitride or boride, mostly measured as liquid drops and then raised by 28% (the median by which the solid metals' calculated surface energies exceed their liquids' measured surface tensions), were 1.3 J/m² too high on average, and their differences hardly beat predicting none (1.15 against 1.26 J/m²). The work functions of 41 faces, nearly all of elements, were 0.31 eV off, and 0.11 eV too low on average. Works between other compounds, and the distance, are unchecked. About a fifth of the library was added after this comparison: most of its magnets, ordered alloys and semimetals, every crystal of over 24 atoms, and those with Pr, Nd or a noble gas.", "properties": {"work of separation": {"bar": "missed, with an error in a change of 1.18 J/m², against a bar of 0.45 and 1.44 for predicting no change", "least_change_taken_as_resolved": "1.45 J/m²"}, "contact potential": {"bar": "missed, with an error in a change of 0.41 eV, against a bar of 0.30 and 0.82 for predicting no change", "least_change_taken_as_resolved": "0.45 eV"}}}, "warnings": ["Nothing tests how far the two crystals would react in time, or whether this interface could be grown. Other faces, endings or oxygen contents can give very different values."], "caution": "Some of these results are doubtful; see the notes after them.", "substrate": {"formula": "CrB", "space_group": "Cmcm", "lattice_lengths_A": [2.905, 7.79, 2.899], "face": "(010)", "cells_in_the_ending": 1, "outer_planes_before_relaxing": "Cr, B at 0.6 Å, B at 1.6 Å, Cr at 2.3 Å", "on_the_relaxed_bare_face": "each element's outermost atom lies at a depth of 0.0 Å for Cr and 0.4 Å for B", "bare_work_function_eV": 4.25}, "film": {"formula": "Nb3Al2C", "space_group": "P4_132", "lattice_lengths_A": [7.081, 7.081, 7.081], "face": "(100)", "cells_in_the_ending": 1, "outer_planes_before_relaxing": "NbAl, NbC at 0.6 Å, NbAl at 1.0 Å, NbAl at 1.9 Å", "on_the_relaxed_bare_face": "each element's outermost atom lies at a depth of 0.0 Å for Nb, 0.1 Å for Al and 0.5 Å for C", "note": "The lattice lengths are the unstrained crystal's, and the bare levels the strained film's.", "bare_work_function_eV": 4.04}, "fit": "2 cells of Nb₃Al₂C(100) on 13 of CrB(010), with [01-1] along [203], in 109.5 Å² and 240 atoms; the film is strained by +4.6% and +4.4% in the plane and −2.6% along its normal", "values": {"work_of_separation_J_per_m2": 4.41, "shortest_distance_across_A": 1.99, "contact_potential_eV": -0.21}, "standard_errors": {"work_of_separation_J_per_m2": 0.15, "contact_potential_eV": 0.07, "shortest_distance_across_A": 0.03}, "definitions": {"work_of_separation_J_per_m2": "The energy to part the interface into two relaxed slabs, with the film still strained.", "shortest_distance_across_A": "The shortest distance between an atom of the substrate and one of the film.", "contact_potential_eV": "The film's work function less the substrate's, on the bare faces that join.", "standard_errors": "Rough allowances for tied endings, a field in a slab, charge in r²SCAN's bands or a semimetal's gap on the k-mesh. They aren't statistical, and leave out the method's own error."}, "search": ["the learned potential PET-MAD, with D3's dispersion, relaxed 96 placings of 6 pairs of endings, and has a work of separation of 4.80 J/m² for this one", "CrB ends, before relaxing and in one cell of its face, in Cr, B at 0.6 Å, B at 1.6 Å, Cr at 2.3 Å", "Nb₃Al₂C ends, before relaxing and in one cell of its face, in NbAl, NbC at 0.6 Å, NbAl at 1.0 Å, NbAl at 1.9 Å", "Nb₃Al₂C is chiral, and the search may have laid it in either hand"], "other_endings": ["in the same DFT with Nb₃Al₂C ending in NbAl, NbAl at 0.9 Å, NbC at 1.4 Å, NbAl at 1.9 Å, which ranks 0.26 J/m² behind: contact potential −0.07 eV and work of separation 4.11 J/m², with a bare work function of 4.19 eV for Nb₃Al₂C and C–Cr nearest across (its joined cell's furthest atom, of Nb, moved 1.75 Å; less sure, for a rearranged joined cell and the start of a reaction or of mixing)", "in the same DFT with Nb₃Al₂C ending in NbC, NbAl at 0.5 Å, NbAl at 1.3 Å, NbC at 1.8 Å, which ranks 0.26 J/m² behind: contact potential −0.06 eV and work of separation 4.11 J/m², with a bare work function of 4.20 eV for Nb₃Al₂C and C–B nearest across (its joined cell's furthest atom, of Al, moved 1.57 Å; less sure, for a rearranged joined cell, a rearranged bare slab and the start of a reaction or of mixing)", "another pair of endings ties with the first, in this ranking or in the potential's alone, so its values could have come first"], "bonding": "shortest distance across 1.99 Å (C–Cr, the film's atom first); contacts within 1.17 times their covalent radii and 0.7 Å of both atoms' shortest: C–Cr 2.7 per nm² at 1.99–2.26 Å, Al–B 2.7 per nm² at 2.26–2.37 Å, Nb–Cr 17.4 per nm² at 2.33–3.21 Å, Nb–B 5.5 per nm² at 2.38–2.75 Å, Al–Cr 12.8 per nm² at 2.46–2.94 Å", "structure": {"cell_A": [[-8.696, -5.809, 0.0], [5.797, -8.714, 0.0], [0.0, 0.0, 35.84]], "symbols": "Cr B B Cr Cr B B Cr Cr B B Cr Cr B B Cr Cr B B Cr Cr B B Cr Cr B B Cr Cr B B Cr Cr B B Cr Cr B B Cr Cr B B Cr Cr B B Cr Cr B B Cr Cr B B Cr Cr B B Cr Cr B B Cr Cr B B Cr Cr B B Cr Cr B B Cr Cr B B Cr Cr B B Cr Cr B B Cr Cr B B Cr Cr B B Cr Cr B B Cr Cr B B Cr Cr B B Cr Cr B B Cr Cr B B Cr Cr B B Cr Cr B B Cr Cr B B Cr Cr B B Cr Cr B B Cr Cr B B Cr Cr B B Cr Cr B B Cr Cr B B Cr Cr B B Cr Nb Al Nb C Al Nb Nb Al Nb C Al Nb Nb Al Nb C Al Nb Nb Al Nb C Al Nb Nb Al Nb C Al Nb Nb Al Nb C Al Nb Nb Al Nb C Al Nb Nb Al Nb C Al Nb Nb Al Nb C Al Nb Nb Al Nb C Al Nb Nb Al Nb C Al Nb Nb Al Nb C Al Nb Nb Al Nb C Al Nb Nb Al Nb C Al Nb", "substrate_atoms": 156, "positions_from_the_learned_potential_A": [[-3.62, -5.81, 6.68], [-5.07, -7.26, 7.11], [-3.62, -7.26, 8.19], [-5.07, -8.71, 8.84], [-3.62, -7.26, 10.44], [-5.07, -8.71, 11.06], [-3.62, -8.71, 12.08], [-5.08, -7.26, 12.7], [-3.62, -5.8, 14.3], [-5.09, -7.23, 14.95], [-3.62, -7.23, 15.93], [-5.07, -8.67, 16.53], [-3.62, -2.91, 6.68], [-5.07, -4.36, 7.11], [-3.62, -4.36, 8.19], [-5.07, -5.81, 8.84], [-3.62, -4.36, 10.44], [-5.07, -5.81, 11.06], [-3.62, -5.81, 12.08], [-5.07, -4.36, 12.7], [-3.61, -2.93, 14.31], [-5.07, -4.37, 14.97], [-3.6, -4.39, 16.0], [-5.06, -5.79, 16.61], [-0.73, -8.72, 6.68], [-2.17, -10.17, 7.11], [-0.72, -10.17, 8.19], [-2.17, -11.62, 8.84], [-0.72, -10.17, 10.44], [-2.17, -11.62, 11.06], [-0.72, -11.62, 12.08], [-2.17, -10.17, 12.68], [-0.71, -8.72, 14.26], [-2.16, -10.2, 14.89], [-0.71, -10.17, 15.91], [-2.15, -11.57, 16.6], [-0.73, -5.81, 6.68], [-2.17, -7.26, 7.11], [-0.72, -7.26, 8.19], [-2.17, -8.71, 8.84], [-0.72, -7.26, 10.44], [-2.17, -8.71, 11.06], [-0.72, -8.71, 12.08], [-2.17, -7.26, 12.68], [-0.71, -5.79, 14.31], [-2.17, -7.24, 14.88], [-0.71, -7.29, 15.86], [-2.21, -8.71, 16.37], [-0.73, -2.91, 6.68], [-2.17, -4.36, 7.11], [-0.72, -4.36, 8.19], [-2.17, -5.81, 8.84], [-0.72, -4.36, 10.44], [-2.17, -5.81, 11.06], [-0.72, -5.81, 12.08], [-2.17, -4.36, 12.7], [-0.72, -2.92, 14.33], [-2.16, -4.38, 15.0], [-0.72, -4.35, 16.02], [-2.09, -5.89, 16.61], [5.07, -8.72, 6.68], [-2.17, -1.45, 7.11], [-0.72, -1.45, 8.19], [-2.17, -2.9, 8.84], [-0.72, -1.45, 10.44], [-2.17, -2.9, 11.06], [-0.72, -2.9, 12.08], [-2.17, -1.46, 12.7], [5.08, -8.7, 14.33], [-2.17, -1.47, 14.96], [-0.75, -1.45, 16.0], [-2.21, -2.93, 16.6], [2.17, -8.72, 6.68], [0.73, -10.17, 7.11], [2.17, -10.17, 8.19], [0.73, -11.62, 8.84], [2.17, -10.17, 10.44], [0.72, -11.62, 11.06], [-3.62, -2.9, 12.08], [0.73, -10.17, 12.68], [2.19, -8.72, 14.29], [0.74, -10.2, 14.89], [2.18, -10.2, 15.96], [0.71, -11.63, 16.54], [2.17, -5.81, 6.68], [0.73, -7.26, 7.11], [2.17, -7.26, 8.19], [0.73, -8.71, 8.84], [2.17, -7.26, 10.44], [0.72, -8.71, 11.06], [2.17, -8.71, 12.08], [0.73, -7.26, 12.68], [2.16, -5.78, 14.32], [0.74, -7.24, 14.91], [2.17, -7.23, 15.93], [0.78, -8.73, 16.42], [-6.52, -8.72, 6.68], [0.73, -4.36, 7.11], [2.17, -4.36, 8.19], [0.73, -5.81, 8.84], [2.17, -4.36, 10.44], [0.72, -5.81, 11.06], [2.17, -5.81, 12.08], [0.73, -4.35, 12.71], [-6.55, -8.71, 14.34], [0.72, -4.36, 15.03], [2.15, -4.36, 16.03], [0.68, -5.86, 16.71], [-6.52, -5.81, 6.68], [0.73, -1.45, 7.11], [-6.52, -7.26, 8.19], [0.73, -2.9, 8.84], [-6.52, -7.26, 10.44], [0.72, -2.9, 11.06], [-6.52, -8.71, 12.08], [0.72, -1.45, 12.71], [-6.54, -5.79, 14.34], [0.71, -1.45, 15.0], [-6.54, -7.23, 15.98], [0.73, -2.88, 16.66], [-0.73, -11.62, 6.68], [-2.17, -13.07, 7.11], [-6.52, -4.36, 8.19], [-7.97, -5.81, 8.84], [-6.52, -4.36, 10.44], [-7.97, -5.81, 11.06], [-6.52, -5.81, 12.08], [-2.17, -13.07, 12.71], [-0.72, -11.65, 14.3], [-2.18, -13.04, 14.99], [-0.73, -13.06, 16.04], [-8.02, -5.75, 16.63], [-3.62, -11.62, 6.68], [3.62, -7.26, 7.11], [-3.62, -13.07, 8.19], [3.62, -8.71, 8.84], [-3.62, -13.07, 10.44], [3.62, -8.71, 11.06], [5.07, -8.71, 12.08], [3.63, -7.26, 12.7], [-3.62, -11.63, 14.3], [3.63, -7.25, 14.95], [-3.63, -13.04, 16.02], [3.59, -8.69, 16.53], [-3.62, -8.72, 6.68], [-5.07, -10.17, 7.11], [-3.62, -10.17, 8.19], [3.62, -5.81, 8.84], [-3.62, -10.17, 10.44], [3.62, -5.81, 11.06], [-3.62, -11.62, 12.08], [-5.08, -10.17, 12.7], [-3.64, -8.7, 14.27], [-5.1, -10.15, 14.94], [-3.63, -10.16, 15.88], [3.64, -5.78, 16.54], [-0.21, -2.0, 29.16], [-6.87, -5.65, 29.03], [1.81, -4.6, 28.49], [4.16, -9.43, 28.67], [-1.07, -4.8, 28.49], [3.27, -7.58, 28.19], [-2.65, -2.36, 27.61], [-6.44, -7.74, 27.44], [-0.29, -0.31, 26.94], [-4.16, -4.02, 27.15], [0.09, -3.29, 26.65], [-6.23, -4.81, 26.45], [-2.56, -4.89, 25.93], [2.77, -8.72, 25.69], [1.22, -11.31, 25.32], [-2.36, -13.66, 25.3], [-1.6, -2.15, 24.96], [-7.34, -7.05, 24.71], [0.01, -4.75, 24.16], [2.37, -6.7, 23.95], [4.96, -8.28, 23.59], [1.56, -3.17, 23.59], [-2.74, -3.82, 23.23], [2.15, -9.6, 23.01], [-0.16, -2.3, 22.52], [-6.77, -5.58, 22.26], [1.96, -4.59, 21.93], [4.09, -9.39, 21.91], [-1.13, -4.89, 21.5], [3.29, -7.35, 21.26], [-2.54, -2.32, 20.75], [-6.4, -7.86, 20.83], [-0.08, -0.34, 20.52], [-4.24, -3.75, 19.9], [0.19, -3.2, 19.74], [-6.07, -4.26, 18.66], [-2.46, -4.49, 18.8], [2.28, -7.46, 18.26], [1.71, -10.63, 18.45], [-8.11, -5.62, 18.56], [-1.05, -1.38, 18.26], [-6.65, -7.13, 18.35], [-1.65, -9.26, 29.16], [0.38, -7.11, 29.03], [0.36, -11.86, 28.49], [-3.08, -7.97, 28.67], [-2.52, -12.06, 28.49], [-3.98, -6.13, 28.19], [-4.1, -9.62, 27.61], [0.8, -9.2, 27.44], [-1.74, -7.57, 26.94], [3.09, -5.47, 27.15], [-1.36, -10.55, 26.65], [1.02, -6.27, 26.45], [-4.01, -12.15, 25.93], [-4.47, -7.27, 25.69], [2.67, -4.05, 25.32], [-0.91, -6.39, 25.3], [-3.05, -9.41, 24.96], [-0.09, -8.5, 24.71], [-1.44, -12.01, 24.16], [-4.88, -5.25, 23.95], [-2.29, -6.83, 23.59], [0.12, -10.44, 23.59], [-4.18, -11.08, 23.23], [-5.03, -8.15, 23.09], [-1.6, -9.52, 22.44], [0.34, -7.06, 22.29], [0.51, -11.74, 21.75], [-3.27, -7.93, 21.88], [-2.54, -12.18, 21.44], [-4.09, -5.78, 21.05], [-4.15, -9.67, 20.74], [0.76, -8.92, 20.52], [-1.85, -7.41, 20.42], [2.95, -5.73, 20.01], [-1.37, -10.54, 19.7], [0.56, -5.99, 19.68], [-3.69, -12.68, 18.65], [-3.74, -7.23, 18.33], [2.48, -4.4, 18.5], [-0.98, -6.0, 18.26], [-3.46, -9.94, 18.11], [-0.65, -8.15, 18.16]], "relaxed_positions_A": [[-3.62, -5.81, 6.68], [-5.07, -7.26, 7.11], [-3.62, -7.26, 8.19], [-5.07, -8.71, 8.84], [-3.62, -7.26, 10.44], [-5.07, -8.71, 11.06], [-3.62, -8.71, 12.08], [-5.08, -7.26, 12.7], [-3.62, -5.79, 14.33], [-5.08, -7.24, 14.97], [-3.61, -7.24, 15.95], [-5.07, -8.68, 16.53], [-3.62, -2.91, 6.68], [-5.07, -4.36, 7.11], [-3.62, -4.36, 8.19], [-5.07, -5.81, 8.84], [-3.62, -4.36, 10.44], [-5.07, -5.81, 11.06], [-3.62, -5.81, 12.08], [-5.08, -4.36, 12.71], [-3.62, -2.94, 14.33], [-5.07, -4.37, 15.0], [-3.61, -4.39, 16.05], [-5.07, -5.8, 16.62], [-0.73, -8.72, 6.68], [-2.17, -10.17, 7.11], [-0.72, -10.17, 8.19], [-2.17, -11.62, 8.84], [-0.72, -10.17, 10.44], [-2.17, -11.62, 11.06], [-0.72, -11.62, 12.08], [-2.18, -10.17, 12.69], [-0.71, -8.72, 14.27], [-2.16, -10.19, 14.91], [-0.71, -10.17, 15.95], [-2.17, -11.57, 16.58], [-0.73, -5.81, 6.68], [-2.17, -7.26, 7.11], [-0.72, -7.26, 8.19], [-2.17, -8.71, 8.84], [-0.72, -7.26, 10.44], [-2.17, -8.71, 11.06], [-0.72, -8.71, 12.08], [-2.17, -7.26, 12.69], [-0.71, -5.79, 14.34], [-2.18, -7.24, 14.9], [-0.7, -7.29, 15.89], [-2.19, -8.71, 16.39], [-0.73, -2.91, 6.68], [-2.17, -4.36, 7.11], [-0.72, -4.36, 8.19], [-2.17, -5.81, 8.84], [-0.72, -4.36, 10.44], [-2.17, -5.81, 11.06], [-0.72, -5.81, 12.08], [-2.17, -4.35, 12.72], [-0.72, -2.92, 14.36], [-2.17, -4.38, 15.02], [-0.73, -4.36, 16.04], [-2.09, -5.9, 16.64], [5.07, -8.72, 6.68], [-2.17, -1.45, 7.11], [-0.72, -1.45, 8.19], [-2.17, -2.9, 8.84], [-0.72, -1.45, 10.44], [-2.17, -2.9, 11.06], [-0.72, -2.9, 12.08], [-2.17, -1.45, 12.71], [5.08, -8.7, 14.34], [-2.17, -1.47, 14.99], [-0.74, -1.45, 16.02], [-2.2, -2.92, 16.6], [2.17, -8.72, 6.68], [0.73, -10.17, 7.11], [2.17, -10.17, 8.19], [0.73, -11.62, 8.84], [2.17, -10.17, 10.44], [0.72, -11.62, 11.06], [-3.62, -2.9, 12.08], [0.73, -10.17, 12.7], [2.2, -8.72, 14.31], [0.74, -10.19, 14.94], [2.18, -10.19, 16.01], [0.72, -11.63, 16.58], [2.17, -5.81, 6.68], [0.73, -7.26, 7.11], [2.17, -7.26, 8.19], [0.73, -8.71, 8.84], [2.17, -7.26, 10.44], [0.72, -8.71, 11.06], [2.17, -8.71, 12.08], [0.73, -7.26, 12.7], [2.16, -5.79, 14.34], [0.75, -7.24, 14.94], [2.18, -7.23, 15.97], [0.76, -8.73, 16.46], [-6.52, -8.72, 6.68], [0.73, -4.36, 7.11], [2.17, -4.36, 8.19], [0.73, -5.81, 8.84], [2.17, -4.36, 10.44], [0.72, -5.81, 11.06], [2.17, -5.81, 12.08], [0.73, -4.35, 12.73], [-6.55, -8.72, 14.35], [0.72, -4.36, 15.06], [2.16, -4.36, 16.07], [0.69, -5.86, 16.74], [-6.52, -5.81, 6.68], [0.73, -1.45, 7.11], [-6.52, -7.26, 8.19], [0.73, -2.9, 8.84], [-6.52, -7.26, 10.44], [0.72, -2.9, 11.06], [-6.52, -8.71, 12.08], [0.72, -1.45, 12.72], [-6.53, -5.79, 14.35], [0.71, -1.44, 15.01], [-6.54, -7.24, 16.0], [0.72, -2.88, 16.66], [-0.73, -11.62, 6.68], [-2.17, -13.07, 7.11], [-6.52, -4.36, 8.19], [-7.97, -5.81, 8.84], [-6.52, -4.36, 10.44], [-7.97, -5.81, 11.06], [-6.52, -5.81, 12.08], [-2.18, -13.07, 12.72], [-0.71, -11.64, 14.32], [-2.18, -13.04, 15.0], [-0.73, -13.06, 16.06], [-8.02, -5.75, 16.63], [-3.62, -11.62, 6.68], [3.62, -7.26, 7.11], [-3.62, -13.07, 8.19], [3.62, -8.71, 8.84], [-3.62, -13.07, 10.44], [3.62, -8.71, 11.06], [5.07, -8.71, 12.08], [3.62, -7.26, 12.71], [-3.63, -11.62, 14.31], [3.63, -7.25, 14.97], [-3.63, -13.04, 16.03], [3.59, -8.7, 16.53], [-3.62, -8.72, 6.68], [-5.07, -10.17, 7.11], [-3.62, -10.17, 8.19], [3.62, -5.81, 8.84], [-3.62, -10.17, 10.44], [3.62, -5.81, 11.06], [-3.62, -11.62, 12.08], [-5.07, -10.16, 12.71], [-3.64, -8.71, 14.29], [-5.1, -10.16, 14.96], [-3.63, -10.16, 15.9], [3.65, -5.77, 16.56], [-0.2, -2.02, 29.21], [-6.86, -5.68, 29.07], [1.82, -4.62, 28.53], [4.17, -9.45, 28.71], [-1.07, -4.82, 28.54], [3.28, -7.6, 28.23], [-2.64, -2.38, 27.66], [-6.44, -7.77, 27.48], [-0.29, -0.33, 26.99], [-4.15, -4.04, 27.19], [0.09, -3.31, 26.7], [-6.22, -4.84, 26.49], [-2.56, -4.91, 25.98], [2.78, -8.74, 25.73], [1.22, -11.33, 25.36], [-2.35, -13.68, 25.34], [-1.6, -2.17, 25.0], [-7.33, -7.07, 24.75], [0.02, -4.77, 24.2], [2.38, -6.73, 23.99], [4.96, -8.3, 23.63], [1.57, -3.2, 23.63], [-2.73, -3.84, 23.27], [2.15, -9.62, 23.08], [-0.15, -2.32, 22.55], [-6.79, -5.62, 22.31], [1.97, -4.6, 21.96], [4.08, -9.42, 21.94], [-1.11, -4.88, 21.55], [3.28, -7.38, 21.27], [-2.5, -2.37, 20.77], [-6.4, -7.88, 20.84], [-0.09, -0.34, 20.56], [-4.25, -3.82, 19.96], [0.16, -3.21, 19.76], [-6.08, -4.34, 18.71], [-2.49, -4.59, 18.86], [2.3, -7.5, 18.31], [1.66, -10.67, 18.55], [-8.1, -5.58, 18.61], [-1.08, -1.35, 18.3], [-6.73, -7.17, 18.37], [-1.65, -9.29, 29.21], [0.39, -7.13, 29.07], [0.37, -11.88, 28.53], [-3.08, -8.0, 28.71], [-2.52, -12.08, 28.54], [-3.97, -6.15, 28.23], [-4.09, -9.64, 27.66], [0.81, -9.22, 27.48], [-1.74, -7.59, 26.99], [3.1, -5.49, 27.19], [-1.35, -10.57, 26.7], [1.03, -6.29, 26.49], [-4.01, -12.17, 25.98], [-4.47, -7.29, 25.73], [2.67, -4.07, 25.36], [-0.9, -6.42, 25.34], [-3.05, -9.43, 25.0], [-0.08, -8.53, 24.75], [-1.43, -12.03, 24.2], [-4.87, -5.27, 23.99], [-2.28, -6.85, 23.63], [0.12, -10.46, 23.63], [-4.18, -11.1, 23.27], [-5.02, -8.16, 23.13], [-1.61, -9.53, 22.47], [0.33, -7.07, 22.32], [0.49, -11.76, 21.79], [-3.28, -7.97, 21.89], [-2.53, -12.2, 21.51], [-4.09, -5.83, 21.13], [-4.11, -9.77, 20.76], [0.78, -8.93, 20.57], [-1.86, -7.37, 20.42], [3.0, -5.7, 20.07], [-1.34, -10.58, 19.75], [0.6, -5.97, 19.71], [-3.66, -12.63, 18.75], [-3.8, -7.26, 18.38], [2.54, -4.35, 18.56], [-0.93, -6.05, 18.3], [-3.42, -9.94, 18.14], [-0.67, -8.22, 18.23]], "largest_force_eV_per_A": 0.038}, "notes_on_the_results": {"warnings": ["The joined cell has rearranged, moving an atom of Al in Nb₃Al₂C by 1.4 Å, and another search could end elsewhere."]}, "run_times": ["structure search with the learned potential PET-MAD and D3 (240 atoms): 718 s on 16 vCPUs (Intel Xeon).", "r²SCAN+rVV10 relaxation of a slab in our DFT code, 7 runs (84 to 240 atoms): 111 to 1,906 s each on 16 vCPUs (Intel Xeon).", "r²SCAN+rVV10 single point of a slab in our DFT code, 3 runs (240 atoms): 400 to 444 s each on 60 vCPUs (Intel Xeon).", "r²SCAN+rVV10 single point of a slab in our DFT code, 4 runs (84 to 156 atoms): 101 to 371 s each on 16 vCPUs (Intel Xeon)."]}